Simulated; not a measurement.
{"step": "cyclo[C(CHCH3)CHCHCHCHCH]* + O* → cyclo[C(CHCH2)CHCHCHCHCH]* + OH*", "face": "Ru(0001)", "about": "Part of a network of reactions for the thermal atomic layer deposition of Ru on itself. The slab was cut from the crystal at rev-vdW-DF2's lattice (a = 2.711, c = 4.276 Å), and is 6.4 Å thick, with its lowest 50% of atoms held. In rev-vdW-DF2's tests of this slab with Cl, CO and an adatom, a finer k-mesh than the energies' moved an energy of adsorption by up to 0.01 eV (0.5%), a wider cell (where the site was the same) by 0.01 eV (0.6%), and more held layers by 0.07 eV (3.3%), where the percentages are of those energies' mean size.", "method": "Plane-wave PAW DFT in our DFT code. rev-vdW-DF2 made the structures and vibrations, from starts that learned potentials proposed, and r²SCAN+rVV10, optB88-vdW and RPBE are single points on those structures. optB88-vdW is close kin to rev-vdW-DF2, so their agreement shows little, and RPBE has no dispersion, so it binds large fragments too weakly. A star marks what is adsorbed. Each fragment is alone in its cell on a clean face, where a film that grows is crowded and rough. Energies are electronic, with no zero-point energy unless they say so. The slab is Ru64, with its lowest 32 atoms held, in a cell of 1.02 nm² by 25 Å, with a dipole correction. Its k-mesh is 2×2 shifted for structures and 3×3 shifted for energies, which are extrapolated from a Gaussian smearing of 0.2 eV. Each energy had a search for lower electronic states. rev-vdW-DF2's also tested for a magnet, and the other methods have spin only where it found one. Wavenumbers are with the slab held still, so by the reduced mass the stretch of a bond to one of its atoms is too low, by up to about half where that atom is much the lighter. Reactants and products are each at their lowest found, and apart, from runs that aren't among those timed here. Atoms count as bonded within 1.22 times the sum of their covalent radii plus 0.1 Å, and hollows of different stacking aren't told apart.", "search": "The learned potential PET-MAD began 18 scans and 40 guesses with the bonds half made, and refined the lowest, which it also tried at 24 other places. Another learned potential climbed from 32 copies of the lowest tops. DFT tried 3 of the lowest paths, and a lower one may exist. Moves between sites and conformers are taken to be faster than the step. One calculator jumped between all these structures, which is the likely cause of any warning on its trajectory's energy.", "known_errors": ["Against 15 barriers of small molecules on Ru, Rh, Ir and NiAl, derived from measurements (three are those of functionals that match molecular beams, one of them RPBE), the mean absolute error was 0.41 eV (46% of the mean size) in rev-vdW-DF2, 0.50 (55%) in r²SCAN+rVV10, 0.35 (39%) in optB88-vdW and 0.16 (18%) in RPBE. On average rev-vdW-DF2 put the 7 from the gas 0.56 eV (77%) too low, the 5 splittings on the surface 0.29 eV (31%) too low and the 3 recombinations 0.28 eV (22%) too high. In rev-vdW-DF2, 29 differences between them of over 0.2 eV (0.87 on average) were 58% off, and 86% had the right sign. So rev-vdW-DF2 missed our pass mark (0.2 eV and 25%, with differences under 50% off and 85% right in sign). RPBE met it. Trends between faces are barely tested. No measured case had a halogen, a precursor or a large ligand, or was on Mo or a silicide.", "A random 162 steps were searched again on PET-MAD alone, about three times as hard and from another seed. In rev-vdW-DF2 its top was over 0.1 eV lower (about 14% of a typical barrier) in 24, and that much higher in 11. Only 10 of the lower ones were converged saddles that lead to the products, and those were at most 0.5 eV lower.", "As a test of the program alone, VASP made r²SCAN+rVV10 single points on the same structures for 1099 steps of smaller fragments without spin. Its barriers differed from our DFT code's by a mean 0.004 eV (0.6% of their mean size), and by at most 0.03."], "outcome": "The top is a saddle that was converged on DFT's forces, with a negative curvature along its mode. DFT relaxations from its two sides gave the structures before and after it. Those could stop at 0.05 eV/Å, so either may be a shelf and no true minimum.", "top_above_the_reactants_eV": {"rev-vdW-DF2": 1.54, "r²SCAN+rVV10": 1.62, "optB88-vdW": 1.63, "RPBE": 1.73, "range": "0.19 eV, 12% of their mean size (0.09 eV without RPBE)"}, "reaction_energy_eV": {"rev-vdW-DF2": 0.37, "r²SCAN+rVV10": 0.35, "optB88-vdW": 0.49, "RPBE": 0.57, "range": "0.22 eV, 49% of their mean size (0.14 eV without RPBE)", "signs": "agree"}, "rates": {"about": "By transition-state theory, at kT/h over the highest in free energy of the top and the two sides, with no tunnelling, diffusion or count of equivalent paths. Where two fragments meet, a constant is per site, and is to be multiplied by both coverages. The adsorbate's atoms vibrate harmonically on a rigid slab, with imaginary modes and those under 50 cm⁻¹ raised to that, which understates the entropy of what is loosely bound.", "°C": [200, 300, 400], "forward": {"rev-vdW-DF2_zero_point_change_to_the_top_eV": -0.14, "rev-vdW-DF2_prefactor_over_the_top_at_300_°C_per_s": "1.8e+12", "log10_rate_constant_per_s": {"rev-vdW-DF2": [-2.7, -0.1, 1.8], "r²SCAN+rVV10": [-3.5, -0.7, 1.2], "optB88-vdW": [-3.7, -0.9, 1.1], "RPBE": [-4.7, -1.7, 0.4], "range": [2.0, 1.6, 1.4], "range_without_RPBE": [1.0, 0.8, 0.7]}}, "backward": {"rev-vdW-DF2_zero_point_change_to_the_top_eV": -0.07, "rev-vdW-DF2_prefactor_over_the_top_at_300_°C_per_s": "1.9e+12", "log10_rate_constant_per_s": {"rev-vdW-DF2": [0.6, 2.6, 4.0], "r²SCAN+rVV10": [-0.4, 1.8, 3.3], "optB88-vdW": [0.9, 2.9, 4.3], "RPBE": [0.7, 2.7, 4.1], "range": [1.3, 1.1, 1.0], "range_without_RPBE": [1.3, 1.1, 1.0]}}}, "in_rev-vdW-DF2": {"apart": {"cyclo[C(CHCH3)CHCHCHCHCH]*": "C to 1 Ru (×6)", "O*": "O to 3 Ru", "cyclo[C(CHCH2)CHCHCHCHCH]*": "C to 3 Ru; C to 1 Ru (×5)", "OH*": "O to 3 Ru"}, "along_the_path": {"before": {"eV_against_the_top_on_the_structures_mesh": -1.47, "parting_C1–H4_Å": 1.1, "forming_H4–O18_Å": 2.78, "bonded": "C to 1 Ru (×6); O to 3 Ru"}, "top": {"eV_against_the_top_on_the_structures_mesh": 0.0, "parting_C1–H4_Å": 1.49, "forming_H4–O18_Å": 1.24, "bonded": "C to 1 Ru (×7); H to 1 Ru; O to 3 Ru"}, "after": {"eV_against_the_top_on_the_structures_mesh": -1.02, "parting_C1–H4_Å": 4.77, "forming_H4–O18_Å": 0.97, "bonded": "C to 2 Ru; C to 1 Ru (×6); O to 3 Ru"}}, "at_the_top": {"bonds_to_the_slab_Å": {"C1–Ru(s)": [2.34], "H4–Ru(s)": [1.87], "C5–Ru(s)": [2.19], "C8–Ru(s)": [2.18], "C10–Ru(s)": [2.39], "C12–Ru(s)": [2.2], "C14–Ru(s)": [2.43], "C16–Ru(s)": [2.15], "O18–Ru(s)": [2.05, 2.06, 2.21]}, "own_bonds_Å": {"C1–C5": 1.5, "C5–C7": 1.45, "C7–C8": 1.46, "C8–C10": 1.43, "C10–C12": 1.45, "C12–C14": 1.43, "C7–C16": 1.45, "C14–C16": 1.45, "H4–O18": 1.24}, "bader_charge_e": -1.22, "bader_charges_e": {"C1": -0.26, "C5": -0.11, "C7": -0.06, "C8": -0.11, "C10": -0.11, "C12": -0.1, "C14": -0.1, "C16": -0.12, "O18": -0.97}, "work_function_eV": {"clean": 5.3, "with_it": 4.11}, "d_band_centre_of_the_bonded_atoms_when_clean_eV": -1.46, "largest_move_of_a_slab_atom_Å": 0.14, "wavenumbers_cm-1": "1396i 95 103 158 240 270 284 304 330 338 372 427 460 485 498 518 546 560 635 651 722 751 767 776 824 850 852 915 945 962 992 1009 1039 1107 1114 1123 1154 1249 1310 1342 1348 1376 1388 1413 1437 1572 2803 2978 2993 3017 3027 3052 3064 3071", "structure_Å": "C1 0.00 0.00 2.32; H2 0.48 0.47 3.21; H3 0.07 -1.08 2.48; H4 1.26 0.63 1.85; C5 -1.42 0.45 2.16; H6 -2.18 -0.16 2.66; C7 -1.71 1.88 2.14; C8 -3.08 2.36 2.22; H9 -3.84 1.66 2.59; C10 -3.35 3.76 2.19; H11 -4.35 4.09 2.50; C12 -2.28 4.74 2.22; H13 -2.48 5.73 2.63; C14 -0.93 4.27 2.15; H15 -0.13 4.95 2.46; C16 -0.63 2.85 2.12; H17 0.34 2.56 2.53; O18 2.27 1.17 1.37; Ru(s) 0.72 0.24 0.11; Ru(s) -1.90 0.29 0.03; Ru(s) -3.33 2.66 0.07; Ru(s) -1.92 5.02 0.06; Ru(s) -0.56 2.69 -0.02; Ru(s) 3.57 0.27 0.07; Ru(s) 2.16 2.74 0.04"}}, "run_times": ["a search for a fragment's poses with the learned potential PET-MAD (81 atoms): 669 s on 16 vCPUs (AMD EPYC).", "a search for a step's saddles with the learned potential PET-MAD (82 atoms): 396 s on 16 vCPUs (AMD EPYC).", "rev-vdW-DF2 search for a saddle and its ends in our DFT code, with the learned potential PET-MAD choosing the steps (82 atoms): 830 s on 16 vCPUs (AMD EPYC).", "rev-vdW-DF2 relaxation of a slab in our DFT code (64 atoms): 29 s on 16 vCPUs (AMD EPYC).", "rev-vdW-DF2 single point on a slab in our DFT code, with a search for lower electronic states, 3 runs (64 to 82 atoms): 18 to 319 s each on 16 vCPUs (AMD EPYC).", "r²SCAN+rVV10 single point on a slab in our DFT code, with a search for lower electronic states, 2 runs (64 to 82 atoms): 115 to 181 s each on 16 vCPUs (AMD EPYC).", "optB88-vdW single point on a slab in our DFT code, with a search for lower electronic states, 2 runs (64 to 82 atoms): 35 to 52 s each on 16 vCPUs (AMD EPYC).", "RPBE single point on a slab in our DFT code, with a search for lower electronic states, 2 runs (64 to 82 atoms): 31 to 41 s each on 16 vCPUs (AMD EPYC).", "searches for saddles and their ends with a learned potential, and not DFT (82 atoms): 16 s on one shared H100.", "rev-vdW-DF2 force constants of an adsorbate by finite differences in our DFT code, 3 runs (82 atoms): 642 to 808 s each on 16 vCPUs (AMD EPYC, Intel Xeon)."]}